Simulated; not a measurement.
{"material": "amorphous SiO₂/largely crystalline HfO₂ with an oxide layer of Hg", "family": "dipole layers between amorphous silica and largely crystalline hafnia", "design": {"dopant": "Hg", "codopant": null, "share": 50}, "added_cations_1e14_per_cm2": {"Hg": 7.26}, "method": "Learned potentials made this structure. NEP89 quenched the two films, and PET-MAD relaxed them, and then, with every mass set to 25 u, melted the middle of the stack at 5000 K, held it at 3200 K for 4.5 ps, cooled it to 1400 K in 9 ps and then to 100 K, and relaxed it. r²SCAN at 500 eV (PAW, Γ point, dipole correction) then relaxed it for up to 12 steps, towards 0.12 eV/Å. Atoms tagged 0 stayed where the potentials put them, and those tagged 2 moved as one body. The undoped stacks' and crystalline oxides' values were calculated beforehand in the DFT code, with the same PAW files. A threshold shift is the vacuum step of a blank, which is the same stack with a layer of HfO₂, less this stack's.", "check_against_measurements": "This method missed its check: for six elements, differences between mean shifts were 0.32 V off, where 0.25 was allowed and predicting no change gives 0.44. That supports a large change's direction, and not its size. The other quantities are unchecked. No measured shift was compared for Hg.", "limits": "There is no silicon channel, gate metal or fixed charge, and the layer was put at the interface by hand. The potentials have no explicit long-range electrostatics. PET-MAD's energies favour large dipoles more than r²SCAN's do, so it probably exaggerates differences between layers. The slab's free faces can set its gap. The melt's height is fixed by an assumed volume for each oxide, which the added thickness mostly repeats.", "note": "This is one small glass. Its step scatters from glass to glass by 0.6 to 1.2 V, depending on the layer, so only the mean of many is a prediction. A state's shares are as the DFT code divides it among the atoms, and another division would give other shares.", "zero_of_the_shifts": "The blank only adds HfO₂ to HfO₂, which should shift nothing, yet its vacuum step lies 0.26 ± 0.05 V from that of the stack with no layer, for an unknown cause. So the zero of these shifts is unsure by about that much, and those from the blank were mostly more negative than the measured ones.", "left_out_of_the_mean_because": "the gap was under 0.2 eV", "r2SCAN": {"vacuum_step_hafnia_less_silica_eV": -0.361, "slab_gap_eV": 0.18, "highest_filled_state_shares": {"O": 0.77, "Si": 0.0, "Hf": 0.04, "Hg": 0.18}, "lowest_empty_state_shares": {"O": 0.62, "Si": 0.01, "Hf": 0.02, "Hg": 0.35}, "threshold_shift_V": -1.035, "largest_force_left_eV_per_angstrom": 0.494, "dopants": {"Hg": {"effective_coordination_number": 2.69, "oxygen_bond_angstrom": 2.14, "share_of_its_oxygens_on_Si": 0.28, "share_of_its_oxygens_on_Hf": 0.83}}, "Si_O_Si_bridges": 45, "oxygens_on_one_Si": 6, "O_O_bonds": 0}, "structure_from_the_learned_potentials": {"cell_angstrom": [10.5, 10.5, 29.0], "elements": "O O Si O Si O O O O O Si Si O O O O O O O Si O O Si O O O O O Si O O O O Si O Si O Si O O Si O O O Si O O O Si O Si Si Si Si Si O O O O O O O O O Si Si Si Si O Si O Si O O O Hf O O O O O O O Hf Hf O O O O O Hf Hf O O O O O O Hf Hf O O Hf O Hf O O Hf Hf O Hf Hf O O Hf O Hf O O Hf O O O O O O Hf O Hf O O Hf O O O Hf O Hf Hf O O Hf Hf O Hg O Hg Hg O O Hg O O O Hg O Hg Hg O Hg", "tags": "1110110010000111110001001100101010111010100110110100000000110000011111112122121211122221112122111121111112211221122212222121222211221112112221121111111111111111", "positions_angstrom": [[2.522, 3.5, 11.908], [10.239, 4.662, 9.509], [2.272, 0.452, 9.524], [2.556, 7.418, 8.692], [1.506, 2.257, 12.112], [8.498, 6.001, 15.546], [2.048, 0.667, 7.865], [3.734, 3.728, 5.931], [1.493, 9.569, 9.809], [0.396, 8.59, 7.647], [4.088, 7.032, 8.342], [5.14, 9.681, 6.813], [4.251, 5.845, 7.254], [1.811, 1.469, 13.508], [4.265, 9.112, 14.504], [8.026, 3.838, 12.388], [0.173, 7.32, 9.876], [0.884, 5.614, 11.688], [7.866, 5.01, 7.542], [4.957, 4.532, 6.616], [5.914, 10.472, 8.014], [8.259, 10.474, 9.226], [1.022, 4.642, 8.505], [4.654, 8.32, 7.552], [6.296, 1.361, 10.366], [6.112, 9.271, 10.172], [7.579, 8.41, 7.843], [7.849, 2.363, 8.282], [8.968, 2.477, 12.262], [9.134, 9.117, 5.771], [0.038, 2.902, 12.319], [1.551, 3.405, 7.593], [7.149, 4.257, 9.911], [1.189, 8.236, 8.995], [2.444, 8.073, 18.332], [10.236, 5.931, 10.573], [2.64, 8.981, 12.283], [7.139, 3.821, 8.362], [3.545, 5.821, 11.68], [9.204, 5.132, 5.399], [2.303, 4.94, 11.224], [6.347, 9.361, 5.737], [3.873, 10.435, 6.139], [2.254, 4.867, 9.571], [5.254, 0.124, 10.646], [7.524, 7.031, 5.656], [6.213, 5.71, 11.812], [1.636, 1.44, 10.674], [2.306, 0.413, 6.281], [3.868, 0.343, 9.806], [7.704, 5.474, 5.994], [7.001, 9.549, 8.837], [0.225, 5.644, 5.787], [2.143, 3.384, 6.051], [7.676, 8.526, 6.218], [5.615, 3.677, 7.833], [6.231, 4.824, 5.587], [2.024, 1.841, 5.548], [4.924, 6.754, 9.705], [8.841, 1.99, 10.722], [0.423, 7.21, 5.331], [0.58, 5.734, 7.381], [1.295, 9.807, 5.616], [1.266, 4.502, 5.222], [0.193, 8.676, 6.056], [4.92, 6.572, 11.334], [7.538, 4.947, 11.313], [7.789, 1.464, 9.665], [8.741, 6.039, 11.15], [1.888, 1.172, 15.144], [4.877, 10.432, 12.207], [4.114, 9.118, 12.893], [9.18, 6.911, 21.943], [8.565, 1.391, 13.334], [7.43, 9.664, 23.716], [5.683, 8.375, 23.337], [3.824, 0.3, 20.07], [2.185, 4.392, 21.753], [1.693, 4.53, 15.088], [3.934, 1.981, 23.775], [2.49, 2.574, 18.871], [0.276, 8.498, 19.616], [5.64, 1.199, 18.369], [9.187, 3.133, 23.341], [0.432, 0.548, 22.242], [5.688, 4.383, 21.756], [0.436, 1.982, 23.77], [4.355, 9.822, 17.319], [0.53, 0.464, 20.107], [7.2, 8.512, 18.851], [9.181, 8.376, 23.335], [0.515, 1.591, 18.409], [3.928, 9.666, 23.711], [7.432, 7.224, 23.763], [3.69, 6.853, 16.009], [2.007, 0.22, 17.983], [3.914, 5.497, 20.053], [1.092, 7.591, 16.257], [7.432, 5.792, 22.237], [7.832, 7.09, 17.164], [7.474, 0.222, 20.179], [4.352, 3.58, 17.327], [5.703, 9.976, 19.455], [6.93, 1.631, 15.693], [2.172, 9.54, 19.646], [3.929, 7.226, 23.763], [3.932, 4.421, 23.709], [2.112, 4.415, 19.577], [3.228, 4.957, 16.201], [0.428, 9.667, 23.707], [3.931, 5.795, 22.237], [9.009, 9.606, 19.315], [7.404, 5.792, 20.157], [7.436, 1.979, 23.778], [3.933, 0.548, 22.249], [0.434, 4.422, 23.704], [0.596, 7.117, 18.135], [5.686, 9.634, 21.758], [2.183, 6.914, 21.939], [5.687, 3.13, 23.343], [2.185, 1.662, 21.954], [1.955, 5.369, 17.829], [5.682, 6.908, 21.946], [0.548, 5.73, 20.094], [2.18, 9.638, 21.753], [9.185, 4.387, 21.753], [2.185, 3.133, 23.339], [5.685, 1.658, 21.961], [2.907, 8.653, 16.362], [8.179, 3.306, 18.614], [9.183, 1.662, 21.957], [7.434, 0.545, 22.25], [0.207, 3.348, 19.336], [9.342, 5.952, 18.097], [4.611, 8.272, 19.73], [2.181, 8.378, 23.332], [9.36, 0.561, 18.032], [5.555, 6.594, 19.563], [0.431, 5.797, 22.231], [7.437, 4.42, 23.711], [9.176, 9.637, 21.756], [3.772, 1.43, 17.776], [9.129, 4.658, 19.608], [0.433, 7.226, 23.759], [0.818, 8.953, 13.238], [9.372, 8.432, 17.465], [6.284, 3.497, 18.076], [5.842, 6.68, 14.828], [4.804, 4.836, 14.655], [6.082, 6.226, 17.708], [5.917, 3.184, 14.915], [1.842, 10.067, 15.291], [7.024, 8.232, 15.614], [3.244, 1.749, 15.809], [5.97, 10.224, 15.66], [5.003, 7.852, 12.302], [9.102, 1.575, 15.457], [9.69, 8.728, 15.205], [0.633, 1.797, 16.088], [10.329, 5.213, 15.307]]}, "structure_after_r2SCAN": {"cell_angstrom": [10.5, 10.5, 29.0], "elements": "O O Si O Si O O O O O Si Si O O O O O O O Si O O Si O O O O O Si O O O O Si O Si O Si O O Si O O O Si O O O Si O Si Si Si Si Si O O O O O O O O O Si Si Si Si O Si O Si O O O Hf O O O O O O O Hf Hf O O O O O Hf Hf O O O O O O Hf Hf O O Hf O Hf O O Hf Hf O Hf Hf O O Hf O Hf O O Hf O O O O O O Hf O Hf O O Hf O O O Hf O Hf Hf O O Hf Hf O Hg O Hg Hg O O Hg O O O Hg O Hg Hg O Hg", "tags": "1110110010000111110001001100101010111010100110110100000000110000011111112122121211122221112122111121111112211221122212222121222211221112112221121111111111111111", "positions_angstrom": [[2.588, 3.522, 11.778], [10.259, 4.651, 9.53], [2.262, 0.459, 9.482], [2.556, 7.418, 8.692], [1.524, 2.318, 11.933], [8.631, 6.103, 15.025], [2.048, 0.667, 7.865], [3.734, 3.728, 5.931], [1.474, 9.584, 9.8], [0.396, 8.59, 7.647], [4.088, 7.032, 8.342], [5.14, 9.681, 6.813], [4.251, 5.845, 7.254], [1.844, 1.401, 13.207], [4.213, 9.114, 14.308], [8.046, 3.761, 12.406], [0.163, 7.327, 9.883], [0.945, 5.666, 11.68], [7.866, 5.01, 7.542], [4.957, 4.532, 6.616], [5.914, 10.472, 8.014], [8.258, 10.47, 9.229], [1.022, 4.642, 8.505], [4.654, 8.32, 7.552], [6.298, 1.389, 10.332], [6.097, 9.282, 10.152], [7.579, 8.41, 7.843], [7.849, 2.363, 8.282], [9.064, 2.456, 12.263], [9.134, 9.117, 5.771], [0.086, 3.015, 12.201], [1.551, 3.405, 7.593], [7.194, 4.225, 9.917], [1.189, 8.236, 8.995], [2.387, 7.925, 17.821], [10.265, 5.926, 10.58], [2.784, 8.817, 11.979], [7.139, 3.821, 8.362], [3.591, 5.868, 11.649], [9.204, 5.132, 5.399], [2.354, 4.99, 11.178], [6.347, 9.361, 5.737], [3.873, 10.435, 6.139], [2.268, 4.926, 9.534], [5.254, 0.156, 10.574], [7.524, 7.031, 5.656], [6.246, 5.645, 11.785], [1.588, 1.534, 10.495], [2.306, 0.413, 6.281], [3.854, 0.36, 9.775], [7.704, 5.474, 5.994], [7.001, 9.549, 8.837], [0.225, 5.644, 5.787], [2.143, 3.384, 6.051], [7.676, 8.526, 6.218], [5.615, 3.677, 7.833], [6.231, 4.824, 5.587], [2.024, 1.841, 5.548], [4.979, 6.731, 9.664], [8.847, 1.935, 10.752], [0.423, 7.21, 5.331], [0.58, 5.734, 7.381], [1.295, 9.807, 5.616], [1.266, 4.502, 5.222], [0.193, 8.676, 6.056], [4.991, 6.546, 11.28], [7.585, 4.886, 11.323], [7.805, 1.464, 9.658], [8.786, 5.984, 11.205], [1.892, 1.12, 14.823], [4.898, 10.449, 12.138], [4.186, 9.08, 12.71], [9.175, 6.849, 21.4], [8.876, 1.321, 13.355], [7.425, 9.602, 23.173], [5.678, 8.313, 22.794], [3.832, 0.242, 19.508], [2.18, 4.329, 21.21], [1.74, 4.405, 14.587], [3.929, 1.919, 23.232], [2.492, 2.464, 18.388], [0.324, 8.357, 19.25], [5.725, 1.13, 17.894], [9.181, 3.07, 22.798], [0.427, 0.485, 21.699], [5.683, 4.321, 21.213], [0.431, 1.919, 23.227], [4.493, 9.677, 17.013], [0.456, 0.323, 19.519], [7.224, 8.384, 18.41], [9.176, 8.314, 22.792], [0.614, 1.549, 17.868], [3.922, 9.603, 23.168], [7.426, 7.161, 23.22], [3.548, 6.857, 15.622], [2.076, 0.05, 17.477], [3.885, 5.414, 19.499], [1.047, 7.54, 15.698], [7.427, 5.73, 21.693], [7.847, 7.033, 16.845], [7.511, 0.14, 19.618], [4.325, 3.505, 16.83], [5.708, 9.843, 18.955], [6.738, 1.664, 15.176], [2.209, 9.403, 19.159], [3.924, 7.163, 23.219], [3.927, 4.358, 23.165], [2.108, 4.311, 19.084], [3.191, 4.93, 15.75], [0.423, 9.604, 23.164], [3.925, 5.732, 21.693], [9.091, 9.572, 18.905], [7.41, 5.69, 19.584], [7.431, 1.917, 23.234], [3.928, 0.485, 21.706], [0.429, 4.36, 23.161], [0.557, 6.981, 17.797], [5.681, 9.572, 21.215], [2.178, 6.851, 21.396], [5.681, 3.067, 22.8], [2.18, 1.599, 21.411], [1.908, 5.281, 17.341], [5.677, 6.845, 21.403], [0.52, 5.654, 19.53], [2.174, 9.575, 21.21], [9.179, 4.324, 21.21], [2.18, 3.071, 22.796], [5.68, 1.596, 21.418], [2.929, 8.723, 15.986], [8.188, 3.18, 17.998], [9.178, 1.6, 21.414], [7.429, 0.482, 21.706], [0.213, 3.241, 18.869], [9.33, 5.782, 17.542], [4.551, 8.17, 19.247], [2.176, 8.315, 22.789], [9.4, 0.482, 17.41], [5.521, 6.494, 19.078], [0.426, 5.734, 21.688], [7.432, 4.358, 23.168], [9.171, 9.574, 21.213], [3.839, 1.336, 17.379], [9.096, 4.5, 19.077], [0.428, 7.164, 23.215], [1.01, 8.809, 12.98], [9.448, 8.309, 17.148], [6.299, 3.408, 17.456], [5.913, 6.665, 14.528], [4.77, 4.936, 14.239], [6.06, 6.162, 17.198], [5.746, 3.181, 14.381], [1.643, 9.998, 14.895], [7.185, 8.233, 15.219], [3.373, 1.423, 15.389], [6.072, 10.188, 15.293], [5.163, 7.844, 12.218], [8.967, 1.082, 15.449], [9.676, 8.338, 14.833], [0.8, 1.854, 15.806], [10.393, 5.15, 14.78]]}, "run_times": ["melt and quench of 2 cells with the learned potential PET-MAD, 64 runs (160 atoms): 2,447 to 7,797 s each on 4 vCPUs (AMD EPYC, Intel Xeon).", "r²SCAN relaxation, 121 runs (160 atoms): 114 to 1,939 s each on 16 vCPUs (AMD EPYC, Intel Xeon).", "HSE06 single point, 3 runs (160 atoms): 553 to 1,151 s each on 16 vCPUs (AMD EPYC, Intel Xeon)."]}